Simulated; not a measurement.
{"formula": "Hg(NO3)(OH)", "space_group": "P2_1/c", "property": "band gap", "method": {"name": "HSE06, without phonons or spin–orbit coupling, but for the values that name the coupling", "program": "dft", "known_error": "In our tests on 150 semiconductors to which it gave 1 to 4 eV, HSE06 missed the measured gap by 0.3 eV on average, and was up to about 1 eV too narrow in ionic ones."}, "notes": ["The change that spin–orbit coupling makes to the gap is from HSE06 made self-consistent with it.", "Coordinates of k are in the reciprocal axes of the conventional cell."], "values": {"band_gap_eV": 3.78, "gap_type": "direct", "valence_top_at": "Γ", "conduction_bottom_at": "Γ", "least_direct_gap_eV": 3.78, "band_gap_with_spin_orbit_eV": 3.73, "least_direct_gap_with_spin_orbit_eV": 3.73}, "structure": {"cell": {"a": 6.517, "b": 7.163, "c": 7.621, "beta": 114.42}, "sites": [["Hg", "4e", 0.004, 0.1311, 0.2725], ["N", "4e", 0.4135, 0.159, 0.0811], ["H", "4e", 0.2754, 0.6358, 0.9502], ["O", "4e", 0.1095, 0.6305, 0.9024], ["O", "4e", 0.213, 0.1049, 0.0384], ["O", "4e", 0.4266, 0.5722, 0.2977], ["O", "4e", 0.4434, 0.2005, 0.4961]], "relaxed_in": "r²SCAN+rVV10", "starting_structure": "a calculated one from the Materials Project"}, "ground_state": {"method": "r²SCAN+rVV10", "program": "dft", "energy_above_hull_meV_per_atom": 0, "band_gap_eV": 2.37, "band_gap_with_spin_orbit_eV": 2.34, "magnetic_order": "none"}, "notes_on_the_results": {"notes": ["The valence bands are as high at a point near k = (0.04, 0, −0.45), to within 0.01 eV."]}, "run_times": {"this_property": ["HSE06 single point with band energies, 2 runs (28 atoms): 18 s (20 k-points, bands at 1 k-point) and 46 s (36 k-points, bands at 7 k-points) on 16 vCPUs (AMD EPYC).", "HSE06+SOC single point with band energies (28 atoms, 20 k-points, bands at 1 k-point): 2.5 min on 32 vCPUs (AMD EPYC).", "Together these used 96 vCPU-minutes."]}}